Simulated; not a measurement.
{"formula": "VCuAl2", "space_group": "P4/mmm", "property": "relaxed structure and formation energy", "method": {"name": "r²SCAN", "program": "dft", "known_error": "On magnetic metals in our tests, it missed measured formation enthalpies by 0.08 eV per atom and volumes by 2% on average. Its competing phases and elements may have used any of our builds. Put on one zero, their energies agreed within 0.13 meV per atom in nine of ten, but about one magnetic run in fifty ended in another state."}, "notes": ["A learned potential took the relaxation's first steps, and DFT finished it. No distortion of lower symmetry was looked for, except any that an order of spins or orbitals brings, so the crystal may be unstable against one.", "In our tests the cohesive energies of 22 transition metals missed by 0.4 eV per atom on average, and a compound carries its elements' errors in proportion.", "The states at the Fermi level are averaged over about 0.1 eV.", "The formation energy is relative to bcc V, fcc Cu and fcc Al.", "Our list of phases has no other structure of this formula, so none was compared.", "r²SCAN can give a metal moments that are too large, or that the real one lacks, and can choose the wrong order."], "structure": {"cell": {"a": 3.95, "c": 3.492}, "sites": [["V", "1a", 0, 0, 0], ["Cu", "1c", 0.5, 0.5, 0], ["Al", "2e", 0, 0.5, 0.5]], "relaxed_in": "r²SCAN", "before_relaxation": {"source": "a calculated one from the Alexandria database", "space_group": "P4/mmm", "cell": {"a": 3.898, "c": 3.617}, "sites": [["V", "1a", 0, 0, 0], ["Cu", "1c", 0.5, 0.5, 0], ["Al", "2e", 0, 0.5, 0.5]]}}, "values": {"formation_energy_eV_per_atom": -0.308, "energy_above_hull_meV_per_atom": 0, "cohesive_energy_eV_per_atom": 4.25, "band_gap_eV": 0.0, "states_at_fermi_level_per_eV_per_atom": 0.33, "unenhanced_sommerfeld_coefficient_mJ_per_K2_per_mol_of_atoms": 0.78, "density_g_per_cm3": 5.13, "volume_Å3_per_atom": 13.62, "magnetic_order": "antiferromagnetic", "kind_of_order_is_decided_in_this_method": true, "net_moment_μB_per_formula_unit": 0.0, "dimensions_of_bonding": 3, "is_polar": false, "nearest_neighbours_Å": {"Cu–Al": 2.64, "V–Al": 2.64}, "neighbours": {"V": "8 Al at 2.64 Å and 4 Cu at 2.79 Å [cuboctahedron]", "Cu": "8 Al at 2.64 Å and 4 V at 2.79 Å [cuboctahedron]", "Al": "4 V at 2.64 Å, 4 Cu at 2.64 Å and 4 Al at 2.79 Å [cuboctahedron]"}, "shortest_distances_of_other_pairs_Å": {"V–V": 3.49, "Cu–Cu": 3.49}, "lowest_mixture_of_other_formulas": [{"formula": "Cu9Al4", "space_group": "P-43m", "share_of_atoms": 0.361, "formation_energy_eV_per_atom": -0.23, "structure_is_from": "the Materials Project"}, {"formula": "VAl", "space_group": "P2_1/m", "share_of_atoms": 0.361, "formation_energy_eV_per_atom": -0.351, "structure_is_from": "OQMD"}, {"formula": "VAl3", "space_group": "I4/mmm", "share_of_atoms": 0.278, "formation_energy_eV_per_atom": -0.336, "structure_is_from": "the Materials Project"}], "energy_above_that_mixture_meV_per_atom": -4}, "notes_on_the_results": {"notes": ["The hull is built from a list of measured and predicted phases of these elements, in the same method. Most of those were relaxed by a learned potential and then loosely by DFT, which in a few left the potential's cell as it was. Where a further search of such a phase's structure and magnetic order ended lower and lowers the hull, that result counts.", "The relaxed crystal is itself among the listed phases, one from Alexandria."]}, "run_times": {"relaxation_and_ground_state": ["The learned potential PET-OMat, first guess at the structure, which DFT may not use (4 atoms): 10 s on 4 vCPUs (AMD EPYC).", "r²SCAN single point, 25 runs: from 4 s (4 atoms, 588 k-points, light settings) to 25 s (8 atoms, 784 k-points, spin-polarised) on 4 vCPUs (AMD EPYC), summing to 5.5 min.", "r²SCAN relaxation, 3 runs (4 atoms, 686 k-points): from 13 s (5 steps) to 17 s (spin-polarised, 5 steps) on 4 vCPUs (AMD EPYC), summing to 47 s.", "r²SCAN relaxation, 4 runs: from 9 s (4 atoms, 3,744 k-points, 5 steps) to 16 s (8 atoms, 350 k-points, spin-polarised, 8 steps) on 16 vCPUs (AMD EPYC), summing to 51 s.", "r²SCAN single point with band energies (8 atoms, 784 k-points, bands at 213 k-points, spin-polarised): 13 s on 16 vCPUs (AMD EPYC).", "Together these used 43 vCPU-minutes."]}}